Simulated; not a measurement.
{"material": "amorphous SiO₂/largely crystalline HfO₂ with an oxide layer of 75% Ag and 25% Sr", "family": "dipole layers between amorphous silica and largely crystalline hafnia", "design": {"dopant": "Ag", "codopant": "Sr", "share": 25}, "added_cations_1e14_per_cm2": {"Ag": 5.44, "Sr": 1.81}, "method": "Learned potentials made this structure. NEP89 quenched the two films, and PET-MAD relaxed them, and then, with every mass set to 25 u, melted the middle of the stack at 5000 K, held it at 3200 K for 4.5 ps, cooled it to 1400 K in 9 ps and then to 100 K, and relaxed it. r²SCAN at 500 eV (PAW, Γ point, dipole correction) then relaxed it for up to 12 steps, towards 0.12 eV/Å. Atoms tagged 0 stayed where the potentials put them, and those tagged 2 moved as one body. The undoped stacks' and crystalline oxides' values were calculated beforehand in the DFT code, with the same PAW files. A threshold shift is the vacuum step of a blank, which is the same stack with a layer of HfO₂, less this stack's.", "check_against_measurements": "This method missed its check: for six elements, differences between mean shifts were 0.32 V off, where 0.25 was allowed and predicting no change gives 0.44. That supports a large change's direction, and not its size. The other quantities are unchecked. No measured shift was compared for Ag. Measured with Sr alone, in other stacks: the most negative of five caps of unknown dose (Kirsch et al., Applied Physics Letters, 2008), whose shifts were 0.25 to 0.6 V in size (Sivasubramani et al., VLSI Symposium 2007).", "limits": "There is no silicon channel, gate metal or fixed charge, and the layer was put at the interface by hand. The potentials have no explicit long-range electrostatics. PET-MAD's energies favour large dipoles more than r²SCAN's do, so it probably exaggerates differences between layers. The slab's free faces can set its gap. The melt's height is fixed by an assumed volume for each oxide, which the added thickness mostly repeats.", "note": "This is one small glass. Its step scatters from glass to glass by 0.6 to 1.2 V, depending on the layer, so only the mean of many is a prediction. A state's shares are as the DFT code divides it among the atoms, and another division would give other shares.", "zero_of_the_shifts": "The blank only adds HfO₂ to HfO₂, which should shift nothing, yet its vacuum step lies 0.26 ± 0.05 V from that of the stack with no layer, for an unknown cause. So the zero of these shifts is unsure by about that much, and those from the blank were mostly more negative than the measured ones.", "threshold_shift_of_all_cells_V": {"mean": -1.051, "standard_error": 0.075, "cells": 123, "mean_from_the_stack_with_no_layer": -0.787}, "r2SCAN": {"vacuum_step_hafnia_less_silica_eV": -0.522, "slab_gap_eV": 2.253, "highest_filled_state_shares": {"O": 0.49, "Si": 0.0, "Hf": 0.03, "Sr": 0.0, "Ag": 0.48}, "lowest_empty_state_shares": {"O": 0.4, "Si": 0.02, "Hf": 0.05, "Sr": 0.01, "Ag": 0.52}, "threshold_shift_V": -1.086, "largest_force_left_eV_per_angstrom": 0.103, "dopants": {"Ag": {"effective_coordination_number": 3.09, "oxygen_bond_angstrom": 2.323, "share_of_its_oxygens_on_Si": 0.19, "share_of_its_oxygens_on_Hf": 0.88}, "Sr": {"effective_coordination_number": 6.04, "oxygen_bond_angstrom": 2.543, "share_of_its_oxygens_on_Si": 0.15, "share_of_its_oxygens_on_Hf": 0.92}}, "Si_O_Si_bridges": 46, "oxygens_on_one_Si": 4, "O_O_bonds": 0}, "structure_from_the_learned_potentials": {"cell_angstrom": [10.5, 10.5, 29.0], "elements": "O O O Si O Si O Si O O O Si Si O Si O Si O O Si O O O Si Si O O O Si Si O Si O Si O Si O Si O Si O O Si O Si O O O O Si O O O O O O O O O O Si O Si O Si O O O O O Si O Hf Hf O Hf O O O O O O Hf O Hf Hf O Hf O Hf O O O O O Hf Hf Hf O O Hf O Hf O O O O Hf Hf O O O Hf O O O Hf O O Hf O O O Hf O O O O O O Hf O Hf O O O Hf O O Hf O O Hf O O O O Sr O Sr Ag Ag O Ag Ag Ag Ag", "tags": "1110100110100011111010010000001110010101011001001011010100111100100011102221121221221211112211121112121211212121221211222122212121112122121212211111111111111", "positions_angstrom": [[2.531, 6.023, 10.171], [2.922, 4.964, 14.908], [4.615, 0.297, 9.983], [3.048, 6.274, 8.632], [6.336, 8.158, 10.131], [3.704, 4.766, 6.166], [3.866, 1.414, 7.677], [3.46, 0.354, 11.099], [0.32, 9.388, 12.699], [5.513, 8.206, 5.552], [5.809, 5.46, 9.866], [8.765, 9.824, 6.484], [5.03, 0.634, 8.494], [2.208, 0.648, 5.728], [0.919, 8.097, 13.595], [6.686, 0.097, 11.452], [5.642, 7.018, 9.197], [8.486, 8.762, 11.615], [8.483, 1.604, 9.991], [8.962, 6.721, 6.676], [4.212, 6.567, 12.156], [8.94, 5.704, 7.955], [10.147, 10.12, 5.64], [2.708, 6.06, 11.788], [7.987, 1.631, 8.471], [7.657, 6.452, 5.705], [0.04, 3.918, 9.112], [5.44, 9.821, 7.602], [5.764, 9.775, 5.995], [8.961, 4.293, 8.752], [3.403, 1.849, 11.818], [6.891, 8.953, 11.434], [0.64, 1.498, 8.835], [3.611, 1.467, 6.076], [2.461, 5.691, 5.563], [5.686, 6.584, 12.81], [8.666, 0.412, 7.674], [7.65, 1.435, 11.362], [1.766, 6.825, 7.81], [0.921, 10.459, 9.214], [6.324, 6.992, 7.749], [8.22, 4.53, 10.152], [2.463, 3.099, 11.423], [6.371, 1.542, 8.544], [6.106, 6.777, 6.144], [8.977, 0.81, 12.248], [8.414, 3.063, 7.822], [5.112, 5.533, 5.74], [2.164, 10.412, 10.242], [1.471, 6.856, 6.201], [3.709, 9.929, 12.372], [10.207, 9.903, 10.135], [4.819, 0.511, 5.4], [2.673, 4.47, 12.218], [8.879, 8.308, 7.08], [6.795, 2.886, 11.468], [3.632, 4.993, 7.787], [3.628, 3.132, 5.754], [1.598, 6.99, 12.55], [0.868, 2.612, 11.364], [9.672, 9.861, 11.662], [6.235, 8.134, 12.683], [1.202, 9.896, 6.146], [1.726, 8.403, 5.667], [6.798, 4.534, 10.89], [1.096, 9.805, 7.751], [4.09, 7.516, 8.83], [7.354, 10.024, 5.668], [6.7, 5.45, 12.207], [2.53, 3.227, 9.776], [0.95, 2.793, 9.703], [10.402, 6.494, 5.934], [4.098, 9.328, 23.166], [9.355, 9.323, 23.178], [5.245, 0.575, 23.6], [5.876, 7.511, 18.12], [1.54, 4.168, 19.907], [0.319, 2.323, 21.782], [2.444, 1.652, 14.728], [5.57, 5.827, 21.781], [5.241, 4.077, 23.596], [2.143, 7.544, 19.757], [4.094, 5.824, 23.166], [8.101, 2.323, 21.595], [3.267, 10.382, 14.266], [1.436, 0.575, 22.064], [4.928, 6.018, 19.089], [2.983, 9.498, 19.424], [4.402, 3.716, 16.694], [8.218, 9.401, 19.393], [0.322, 9.324, 21.783], [8.096, 5.826, 21.595], [1.526, 0.569, 19.941], [9.994, 6.036, 17.704], [4.093, 3.747, 19.434], [1.431, 7.573, 22.06], [2.418, 3.296, 15.874], [2.759, 2.276, 19.478], [7.068, 7.712, 19.861], [2.805, 0.579, 23.539], [0.327, 0.27, 18.054], [10.498, 7.569, 23.594], [3.015, 5.688, 19.486], [5.241, 7.575, 23.597], [1.749, 2.368, 17.731], [7.242, 9.036, 17.53], [8.059, 0.575, 23.557], [4.523, 5.623, 15.817], [4.096, 2.324, 23.168], [2.278, 5.357, 17.649], [2.844, 5.821, 21.577], [6.4, 5.628, 17.034], [1.432, 4.073, 22.061], [2.85, 9.336, 21.578], [2.009, 9.695, 17.693], [5.576, 9.328, 21.787], [5.731, 4.14, 18.327], [5.737, 6.272, 14.37], [2.801, 4.076, 23.534], [9.353, 2.32, 23.178], [0.316, 5.822, 21.778], [6.898, 0.481, 19.873], [8.056, 7.575, 23.552], [6.686, 4.075, 22.077], [10.498, 4.072, 23.596], [4.309, 7.346, 16.675], [2.848, 2.322, 21.578], [9.337, 0.693, 19.372], [2.802, 7.577, 23.529], [6.9, 3.968, 19.97], [8.009, 2.25, 19.493], [9.513, 3.279, 18.767], [9.35, 5.821, 23.177], [9.949, 0.59, 16.312], [8.055, 4.074, 23.551], [8.105, 9.332, 21.596], [0.448, 4.341, 17.979], [0.002, 0.572, 23.598], [9.931, 8.98, 18.374], [6.69, 0.576, 22.081], [0.482, 3.83, 16.011], [5.575, 2.325, 21.788], [6.686, 7.576, 22.078], [2.097, 8.775, 14.52], [3.992, 0.834, 19.159], [6.901, 2.526, 17.77], [4.721, 8.899, 18.809], [1.312, 7.526, 16.828], [10.314, 7.569, 14.638], [5.589, 0.457, 17.489], [10.419, 1.187, 14.262], [8.424, 6.142, 16.116], [4.864, 10.295, 15.262], [8.942, 8.916, 15.898], [6.174, 8.518, 15.212], [8.912, 2.649, 16.408], [8.88, 6.092, 19.536]]}, "structure_after_r2SCAN": {"cell_angstrom": [10.5, 10.5, 29.0], "elements": "O O O Si O Si O Si O O O Si Si O Si O Si O O Si O O O Si Si O O O Si Si O Si O Si O Si O Si O Si O O Si O Si O O O O Si O O O O O O O O O O Si O Si O Si O O O O O Si O Hf Hf O Hf O O O O O O Hf O Hf Hf O Hf O Hf O O O O O Hf Hf Hf O O Hf O Hf O O O O Hf Hf O O O Hf O O O Hf O O Hf O O O Hf O O O O O O Hf O Hf O O O Hf O O Hf O O Hf O O O O Sr O Sr Ag Ag O Ag Ag Ag Ag", "tags": "1110100110100011111010010000001110010101011001001011010100111100100011102221121221221211112211121112121211212121221211222122212121112122121212211111111111111", "positions_angstrom": [[2.52, 5.958, 10.134], [2.709, 4.62, 15.066], [4.618, 0.293, 9.976], [3.048, 6.274, 8.632], [6.323, 8.117, 10.15], [3.704, 4.766, 6.166], [3.866, 1.414, 7.677], [3.468, 0.302, 11.097], [0.278, 9.26, 12.734], [5.513, 8.206, 5.552], [5.811, 5.421, 9.851], [8.765, 9.824, 6.484], [5.03, 0.634, 8.494], [2.208, 0.648, 5.728], [0.891, 7.932, 13.559], [6.671, 0.04, 11.463], [5.641, 6.985, 9.205], [8.472, 8.696, 11.603], [8.476, 1.568, 9.989], [8.962, 6.721, 6.676], [4.209, 6.568, 12.066], [8.94, 5.704, 7.955], [10.147, 10.12, 5.64], [2.722, 6.0, 11.739], [7.987, 1.631, 8.471], [7.657, 6.452, 5.705], [0.04, 3.918, 9.112], [5.44, 9.821, 7.602], [5.764, 9.775, 5.995], [8.961, 4.293, 8.752], [3.386, 1.784, 11.83], [6.88, 8.894, 11.466], [0.609, 1.478, 8.868], [3.611, 1.467, 6.076], [2.461, 5.691, 5.563], [5.643, 6.528, 12.804], [8.666, 0.412, 7.674], [7.656, 1.369, 11.366], [1.766, 6.825, 7.81], [0.908, 10.436, 9.233], [6.324, 6.992, 7.749], [8.216, 4.512, 10.152], [2.478, 3.049, 11.419], [6.371, 1.542, 8.544], [6.106, 6.777, 6.144], [8.961, 0.736, 12.241], [8.414, 3.063, 7.822], [5.112, 5.533, 5.74], [2.173, 10.381, 10.231], [1.471, 6.856, 6.201], [3.744, 9.828, 12.325], [10.22, 9.853, 10.166], [4.819, 0.511, 5.4], [2.77, 4.419, 12.194], [8.879, 8.308, 7.08], [6.808, 2.838, 11.466], [3.632, 4.993, 7.787], [3.628, 3.132, 5.754], [1.576, 6.878, 12.467], [0.871, 2.63, 11.37], [9.658, 9.797, 11.693], [6.242, 8.056, 12.72], [1.202, 9.896, 6.146], [1.726, 8.403, 5.667], [6.795, 4.483, 10.891], [1.096, 9.805, 7.751], [4.09, 7.516, 8.83], [7.354, 10.024, 5.668], [6.663, 5.393, 12.21], [2.536, 3.171, 9.769], [0.94, 2.785, 9.714], [10.402, 6.494, 5.934], [3.809, 8.606, 23.301], [9.066, 8.601, 23.313], [4.956, -0.147, 23.735], [5.573, 6.834, 18.294], [1.235, 3.438, 20.039], [0.03, 1.601, 21.916], [2.42, 1.328, 14.817], [5.281, 5.105, 21.916], [4.952, 3.356, 23.73], [1.842, 6.792, 19.927], [3.805, 5.102, 23.3], [7.812, 1.601, 21.73], [3.279, 10.118, 14.244], [1.147, -0.147, 22.198], [4.617, 5.315, 19.217], [2.619, 8.74, 19.549], [4.26, 3.198, 16.662], [7.872, 8.736, 19.547], [0.033, 8.603, 21.918], [7.807, 5.105, 21.729], [1.183, -0.17, 20.044], [10.068, 5.462, 17.91], [3.787, 2.991, 19.449], [1.142, 6.852, 22.194], [2.26, 2.933, 16.046], [2.432, 1.538, 19.606], [6.761, 7.009, 19.994], [2.516, -0.142, 23.673], [0.003, -0.53, 18.172], [10.209, 6.847, 23.728], [2.707, 4.96, 19.609], [4.952, 6.853, 23.731], [1.491, 1.726, 17.835], [6.902, 8.361, 17.689], [7.77, -0.147, 23.691], [4.503, 5.098, 15.736], [3.806, 1.602, 23.302], [2.071, 4.522, 17.754], [2.555, 5.099, 21.711], [6.15, 5.025, 17.127], [1.143, 3.351, 22.195], [2.561, 8.614, 21.713], [1.657, 8.853, 17.814], [5.287, 8.606, 21.921], [5.424, 3.481, 18.431], [5.526, 6.126, 14.343], [2.512, 3.354, 23.669], [9.064, 1.599, 23.312], [0.027, 5.1, 21.912], [6.572, -0.193, 20.017], [7.767, 6.854, 23.686], [6.397, 3.354, 22.212], [10.209, 3.35, 23.73], [4.042, 6.633, 16.757], [2.559, 1.601, 21.712], [9.006, 0.048, 19.424], [2.513, 6.855, 23.663], [6.558, 3.273, 20.101], [7.68, 1.584, 19.626], [9.091, 2.712, 18.816], [9.061, 5.099, 23.312], [9.66, -0.125, 16.438], [7.766, 3.352, 23.686], [7.816, 8.611, 21.73], [0.185, 3.582, 18.108], [-0.287, -0.15, 23.733], [9.543, 8.254, 18.563], [6.401, -0.146, 22.215], [0.246, 3.222, 16.114], [5.286, 1.603, 21.922], [6.396, 6.854, 22.213], [2.115, 8.537, 14.468], [3.632, 0.078, 19.302], [6.544, 1.83, 17.915], [4.363, 8.179, 18.911], [1.411, 6.69, 16.568], [10.366, 7.254, 14.57], [5.259, -0.23, 17.676], [10.594, 0.931, 14.745], [8.212, 5.341, 17.014], [4.796, 9.886, 15.316], [8.924, 8.079, 16.084], [6.227, 8.176, 15.389], [8.526, 1.863, 16.53], [8.825, 5.53, 19.775]]}, "run_times": ["melt and quench of 2 cells with the learned potential PET-MAD, 64 runs (157 atoms): 2,708 to 5,599 s each on 4 vCPUs (AMD EPYC, Intel Xeon).", "r²SCAN relaxation, 125 runs (157 atoms): 108 to 845 s each on 16 vCPUs (AMD EPYC, Intel Xeon).", "HSE06 single point, 4 runs (157 atoms): 424 to 968 s each on 16 vCPUs (AMD EPYC, Intel Xeon)."]}